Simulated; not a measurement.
{"formula": "CsKRuF6", "space_group": "Cm", "property": "relaxed structure and formation energy", "method": {"name": "r²SCAN", "program": "dft", "known_error": "On oxides and halides in our tests, it missed measured formation enthalpies by 0.07 eV per atom and volumes by 1% on average. Its competing phases and elements may have used any of our builds. Put on one zero, their energies agreed within 0.13 meV per atom in nine of ten, but about one magnetic run in fifty ended in another state."}, "notes": ["The hull is built from a list of measured and predicted phases of these elements, in the same method. Most of those were relaxed by a learned potential and then loosely by DFT, which in a few left the potential's cell as it was.", "In our tests the cohesive energies of 22 transition metals missed by 0.4 eV per atom on average, and a compound carries its elements' errors in proportion.", "A label such as F1 counts that element's sites, in the structure's order.", "The formation energy is relative to bcc Cs, bcc K, hcp Ru and F₂ molecules.", "Our list of phases has no other structure of this formula, so none was compared.", "Its gap is called direct or indirect in the zone of the magnetic cell, which is twice as large as the crystal's primitive cell and folds its bands.", "The calculation leaves out spin–orbit coupling, which is strong on Ru, and can change or remove the moments, and with them the order and any gap.", "r²SCAN can choose the wrong magnetic order, or give one to a crystal that really has none."], "caution": "Some of these results are doubtful; see the notes after them.", "values": {"formation_energy_eV_per_atom": -2.586, "energy_above_hull_meV_per_atom": 20, "cohesive_energy_eV_per_atom": 4.04, "band_gap_eV": 0.7, "gap_is_direct": true, "least_direct_gap_eV": 0.7, "density_g_per_cm3": 4.15, "volume_Å3_per_atom": 17.19, "magnetic_order": "antiferromagnetic", "kind_of_order_is_decided_in_this_method": false, "net_moment_μB_per_formula_unit": 0.0, "dimensions_of_bonding": 3, "is_polar": true, "nearest_neighbours_Å": {"Ru–F": 1.89, "K–F": 2.87, "Cs–F": 3.01}, "neighbours": {"Cs": "12 F at 3.01 to 3.31 Å [CsF₁₂ anticuboctahedron]", "K": "12 F at 2.87 to 3.26 Å [KF₁₂ anticuboctahedron]", "Ru": "6 F (2 at 1.89, 2 at 1.95 and 2 at 1.96 Å) [RuF₆ octahedron, angles 86 to 95°]", "F1, F2 and F3": "1 Ru at 1.89 to 1.95 Å, 2 K at 2.94 to 3.20 Å and 2 Cs at 3.01 to 3.31 Å", "F4": "1 Ru at 1.96 Å, 2 K at 2.87 and 3.26 Å and 2 Cs at 3.02 and 3.04 Å"}, "shortest_distances_of_other_pairs_Å": {"K–Ru": 3.64, "Cs–Ru": 3.79}, "lowest_mixture_of_other_formulas": [{"formula": "Cs2RuF6", "space_group": "P-3m1", "share_of_atoms": 0.5, "formation_energy_eV_per_atom": -2.616, "structure_is_by_analogy": true}, {"formula": "K2RuF6", "space_group": "P-3m1", "share_of_atoms": 0.5, "formation_energy_eV_per_atom": -2.597, "structure_is_by_analogy": true}], "energy_above_that_mixture_meV_per_atom": 20}, "structure": {"cell": {"a": 10.273, "b": 6.13, "c": 4.913, "beta": 90.01}, "sites": [["Cs", "2a", 0, 0, 0], ["K", "2a", 0.3274, 0, 0.4472], ["Ru", "2a", 0.6617, 0, 0.6946], ["F", "2a", 0.5145, 0, 0.9261], ["F", "2a", 0.807, 0, 0.46], ["F", "4b", 0.0783, 0.2706, 0.4833], ["F", "4b", 0.2459, 0.2651, 0.8988]], "relaxed_in": "r²SCAN", "before_relaxation": {"source": "a calculated one from the Alexandria database", "space_group": "P3m1", "cell": {"a": 6.113, "c": 5.242}, "sites": [["Cs", "1a", 0, 0, 0], ["K", "1b", "1/3", "2/3", 0.4762], ["Ru", "1c", "2/3", "1/3", 0.6685], ["F", "3d", 0.5122, 0.4878, 0.8752], ["F", "3d", 0.8198, 0.1802, 0.4595]]}}, "notes_on_the_results": {"notes": ["DFT reaches this structure both by itself and after a learned potential has taken the relaxation's first steps. No distortion of lower symmetry was looked for, except any that an order of spins or orbitals brings, so the crystal may be unstable against one.", "The crystal's relaxation began in space group P3m1 with 9 atoms in the primitive cell, and didn't keep that symmetry.", "The magnetic order is undecided, since the lowest states are too close to rank with confidence.", "Without a U, the gap in r²SCAN of a compound with moments on an open d shell can be several times too narrow."]}, "run_times": {"relaxation_and_ground_state": ["The learned potential PET-MAD, first guess at the structure, which DFT may not use (9 atoms): 16 s on 4 vCPUs (AMD EPYC).", "r²SCAN single point, 7 runs (spin-polarised): from 20 s (9 atoms, 80 k-points, light settings) to 53 s (9 atoms, 384 k-points, light settings) on 4 vCPUs (Intel Xeon), summing to 3.4 min.", "r²SCAN single point (9 atoms, 640 k-points, spin-polarised): 35 s on 16 vCPUs (Intel Xeon).", "r²SCAN relaxation, 3 runs (9 atoms, spin-polarised): from 7 s (150 k-points, 2 steps) to 73 s (252 k-points, 8 steps) on 16 vCPUs, summing to 1.7 min.", "r²SCAN single point, 3 runs (9 atoms, light settings): from 11 s (150 k-points) to 23 s (80 k-points, spin-polarised) on 4 vCPUs (Intel Xeon), summing to 53 s.", "r²SCAN single point, 9 runs (spin-polarised): from 6 s (18 atoms, 72 k-points, light settings) to 2.4 min (36 atoms, 96 k-points, light settings) on 16 vCPUs, summing to 7.0 min.", "r²SCAN relaxation, 4 runs (spin-polarised): from 26 s (18 atoms, 72 k-points, 12 steps) to 2.6 min (36 atoms, 40 k-points, 6 steps) on 16 vCPUs, summing to 5.1 min.", "r²SCAN single point with band energies, 2 runs (18 atoms, 192 k-points, spin-polarised): 84 s (bands at 46 k-points) and 93 s (bands at 107 k-points) on 16 vCPUs (Intel Xeon).", "Together these used 4.9 vCPU-hours."]}}